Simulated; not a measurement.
{"formula": "Ti6PtZn", "space_group": "Pm-3", "property": "magnetic ground state among collinear orders", "method": {"name": "r²SCAN", "program": "dft", "known_error": "On metals with no moment on V to Ni or in an f shell in our tests, it told rightly whether a magnet has a net moment or is an antiferromagnet in 4 of 7, gave moments to 7 of 18 that have no magnetic order, and made weak magnets' moments several times too large. Its competing phases and elements may have used any of our builds. Put on one zero, their energies agreed within 0.13 meV per atom in nine of ten, but about one magnetic run in fifty ended in another state."}, "notes": ["The moments are spins alone, and a site's is that within a sphere whose radius is about 0.4 of its atom's shortest bond.", "The values with spin–orbit coupling rest on a further run, with no atom moved and the spins started along c. All the others leave it out."], "caution": "Some of these results are doubtful; see the notes after them.", "structure": {"cell": {"a": 5.038}, "sites": [["Ti", "6f", 0.2507, 0, 0.5], ["Pt", "1a", 0, 0, 0], ["Zn", "1b", 0.5, 0.5, 0.5]], "relaxed_in": "r²SCAN", "starting_structure": "a calculated one from the Open Quantum Materials Database"}, "values": {"magnetic_order": "antiferromagnetic", "kind_of_order_is_decided_in_this_method": true, "net_moment_μB_per_formula_unit": 0.0, "site_moments_μB": {"Ti": [0.36, -0.36]}, "with_spin_orbit": {"sizes_of_spin_moments_μB": {"Ti": 0.35}}, "without_it_on_the_same_k_points": {"sizes_of_spin_moments_μB": {"Ti": 0.36}}, "list_of_orders": [{"order": "the ground state's order (spins opposed in none of the Ti–Ti pairs at 2.51 Å, all at 2.53 Å and half at 3.09 Å)", "energy_meV_per_magnetic_atom": -4.4}, {"order": "parallel spins", "energy_meV_per_magnetic_atom": 0}, {"order": "spins opposed in half of the Ti–Ti pairs at 2.51 Å, half at 2.53 Å and all at 3.09 Å (0.3 μB on only 2/3 of the Ti)", "energy_meV_per_magnetic_atom": 0.5}, {"order": "spins opposed in none of the Ti–Ti pairs at 2.51 Å, 1/3 at 2.53 Å and 2/3 at 3.09 Å", "energy_meV_per_magnetic_atom": 0.6}, {"order": "spins opposed in all of the Ti–Ti pairs at 2.51 Å, none at 2.53 Å and half at 3.09 Å (0.2 μB on Ti)", "energy_meV_per_magnetic_atom": 7.0}]}, "ground_state": {"method": "r²SCAN", "program": "dft", "energy_above_hull_meV_per_atom": 14}, "notes_on_the_results": {"notes": ["By their coarse meshes of k-points, the list's energies can be several meV off.", "Spins are opposed in half of the Ti–Ti pairs at 2.52 Å and in half at 3.09 Å. The spins form (111) layers 1.5 Å apart, two up and two down. DFT often gives a metal weak moments that the real one lacks, so this one's may not be real.", "This is the lowest state found from 14 collinear starts. The list's distances and energies, per Ti, are from rougher runs with fewer k-points, on the structure relaxed from parallel spins. With the two compared states relaxed and with the full k-points, this state lies 5.3 meV per Ti below parallel spins. The list leaves out further states, from +2.3 up.", "In its magnetic order, a distortion strains the crystal by up to 0.2% and shifts atoms by up to 0.01 Å, which is averaged out in the structure that is given."]}}